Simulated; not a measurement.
{"formula": "InGaP2", "space_group": "I-42d", "property": "effective masses", "method": {"name": "r²SCAN without spin–orbit coupling or phonons, as the bare bands' conductivity masses, averaged over each edge's carriers at 300 K", "program": "The DFT code and BoltzTraP2 26.3.1", "known_error": "In our tests against HSE06 with spin–orbit coupling, r²SCAN's mean masses were 8% off for the electrons of 12 semiconductors and 13% off for the holes of nine, which were mostly too light."}, "notes": ["A carrier's mass is the harmonic mean over directions.", "The distance to the next band is the least at one k-point, among the states within 0.1 eV of the edge.", "Spin–orbit coupling on its heavy atoms can change the masses markedly.", "The remaining notes are on the crystal's structure and ground state.", "The gap in r²SCAN is typically 20 to 30% too narrow, by our tests."], "caution": "The crystal's structure or ground state is in some doubt; see the notes after the results.", "structure": {"cell": {"a": 5.691, "c": 11.277}, "sites": [["In", "4a", 0, 0, 0], ["Ga", "4b", 0, 0, 0.5], ["P", "8d", 0.2771, 0.25, 0.125]], "relaxed_in": "r²SCAN", "starting_structure": "a calculated one from the Alexandria database"}, "values": {"electron_mass_mₑ": 0.11, "electron_masses_by_direction_mₑ": {"in the ab plane": 0.11, "along c": 0.11}, "electron_density_of_states_mass_mₑ": 0.11, "effective_density_of_conduction_states_at_300_K_per_cm3": 8.7e+17, "conduction_bottom_at": "Γ", "distance_to_the_next_conduction_band_eV": 0.26, "hole_mass_mₑ": 0.45, "hole_masses_by_direction_mₑ": {"in the ab plane": 0.46, "along c": 0.45}, "hole_density_of_states_mass_mₑ": 1.1, "effective_density_of_valence_states_at_300_K_per_cm3": 3e+19, "valence_top_at": "Γ", "distance_to_the_next_valence_band_eV": 0.0}, "measured": ["Measured on InGaP2 (alloy, F-43m): electron mass 0.092 m_e (film, optically detected cyclotron resonance)."], "ground_state": {"method": "r²SCAN", "program": "dft", "energy_above_hull_meV_per_atom": 12, "magnetic_order": "none"}, "notes_on_the_results": {"notes": ["The remaining notes are on the crystal's structure and ground state.", "Learned potentials relaxed some other structures of this formula and put them higher, and DFT didn't calculate them, so one may still be lower."]}, "run_times": {"this_property": ["r²SCAN single point with band energies (8 atoms, 75 k-points, bands at 38 k-points): 22 s on 4 vCPUs (Intel Xeon).", "r²SCAN single point with band energies, 5 runs (8 atoms, 75 k-points): from 5 s (bands at 171 k-points) to 21 s (bands at 257 k-points) on 16 vCPUs, summing to 73 s.", "BoltzTraP2, band interpolation and Boltzmann transport (8 atoms, 5 bands, 685 irreducible k-points): 19 s on 4 vCPUs (AMD EPYC).", "Together these used 22 vCPU-minutes."]}}